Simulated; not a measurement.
{"formula": "SrCo3Pd4O12", "space_group": "Im-3", "property": "orbital make-up of the electronic states", "method": {"name": "r²SCAN+U (U = 2.3 eV on Co), with Löwdin's projections of the states", "program": "our DFT code", "known_error": "In our tests on eleven compounds of Cr to Ni, VASP's U, which acts on other orbitals than our DFT code's, gave the d states 1 to 9 points more of the valence edge, in one made the lowest empty state another band's, and moved the d states' centre up by up to 0.4 eV and the anion's p down by up to 0.6 in the five where those were compared, while another choice of orbitals often changes a share by 10 to 60% of itself."}, "notes": ["Our DFT code projects the states on free atoms' orbitals, made orthogonal by Löwdin's method, and our own script averages over energy, so counts and shares are approximate.", "A shell's centre is the mean energy of the middle 80% of its filled states, over all its element's atoms, and its marks are the means around their 10% and 90% points. Its count includes its share of the bonds, so a formally empty shell has one too.", "What a shell has below the lowest energy that is counted, as in the 2s bands of N, O and F, is left out, so its count can be short.", "Energies are from the Fermi level, and states are counted down to −12 eV. A shell may have gaps between its marks, so its centre is a mean and needn't be a level. Weight in a distant band can pull a mark far out, and the centre too.", "The U lowers the filled states of the shell that it acts on and raises the empty ones, so these figures depend on its size.", "Densities of states are of both spins, and are converged to about 5%, except beside narrow peaks and in dips. Those at the Fermi level are averaged over about 0.1 eV, so beside a steep edge they take in its tail.", "The rest of the states lies in shells that aren't named, such as most elements' outer s, or in no orbital, as between the atoms. Most metals' empty p shells aren't projected on, so their neighbours' counts and shares take in part of that weight.", "The empty d shell of Sr is projected on for the shares, and not for the counts.", "The d shell of Sr is wide enough to take in part of the neighbours' states, so its weight at the Fermi level can be too high.", "The remaining notes are on the crystal's structure and ground state.", "r²SCAN+U can choose the wrong magnetic order, or give one to a crystal that really has none."], "caution": "The crystal's structure or ground state is in some doubt; see the notes after the results.", "structure": {"cell": {"a": 7.535}, "sites": [["Sr", "2a", 0, 0, 0], ["Co", "6b", 0, 0.5, 0.5], ["Pd", "8c", 0.25, 0.25, 0.25], ["O", "24g", 0, 0.1725, 0.3174]], "relaxed_in": "r²SCAN+U (U = 2.3 eV on Co)", "starting_structure": "a calculated one from the Open Quantum Materials Database"}, "values": {"filled_shells": {"Co 3d": {"electrons_per_atom": 7.1, "centre_eV": -3.95, "lower_mark_eV": -6.7, "upper_mark_eV": -1.9}, "Pd 4d": {"electrons_per_atom": 8.0, "centre_eV": -4.23, "lower_mark_eV": -7.2, "upper_mark_eV": -1.3}, "O 2p": {"electrons_per_atom": 5.0, "centre_eV": -4.27, "lower_mark_eV": -7.1, "upper_mark_eV": -1.4}}, "states_at_the_fermi_level_per_eV_per_atom": 0.35, "mean_states_per_eV_per_atom_in_ranges_from_the_fermi_level": {"−1.5 to 0 eV": 0.4, "−0.3 to 0 eV": 0.28, "0 to 0.3 eV": 0.5, "0 to 1.5 eV": 0.33}, "shares_at_the_fermi_level_percent": {"O 2p": 39, "Pd 4d": 39, "Co 3d": 11, "the rest": 10}, "states_at_the_fermi_level_per_eV_per_atom_of_its_element": {"Sr 4d": 0.021, "Co 3d": 0.27, "Pd 4d": 0.69, "O 2p": 0.23}}, "ground_state": {"method": "r²SCAN+U", "program": "our DFT code", "energy_above_hull_meV_per_atom": 77, "magnetic_order": "antiferromagnetic"}, "notes_on_the_results": {"notes": ["Within 1.5 eV of the Fermi level the density of states, per eV and atom and averaged over about 0.1 eV, is highest (0.90) at −1.25 eV. Within 1.5 eV of the Fermi level it is lowest (0.086) at −0.65 eV.", "The remaining notes are on the crystal's structure and ground state.", "The electrons with a U may settle in several states, and this is the lowest that a search found in this cell.", "The crystal comes out as a metal with its U, which suits insulators: a U favours moments, and an order of charges or orbitals that would open a gap can be missed."]}, "run_times": {"this_property": ["Our DFT code, r²SCAN+U single point with density of states, 2 runs (40 atoms, 5×5×5 k-mesh, 9×9×9 k-mesh for the density of states, spin-polarised): 92 s to 2.1 min each on 16 vCPUs (Intel Xeon).", "Of these, the runs added for the analysis of the shells (methods run: r²SCAN+U) used 25 vCPU-minutes.", "Of these, the runs added for the analysis of the Fermi level (methods run: r²SCAN+U) used 34 vCPU-minutes.", "A calculation may also rest on runs that weren't added for it."]}}